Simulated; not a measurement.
{"formula": "Mn2TiSn", "space_group": "Fm-3m", "property": "Mössbauer parameters", "of": {"nucleus": "119Sn"}, "method": {"name": "r²SCAN", "program": "dft", "known_error": "In our tests its isomer shifts missed 27 measured ones by 0.12 mm/s on average, and its splittings were typically a quarter off, and too large for tin(II)."}, "notes": ["The parameters are for atoms at rest. Velocities are for the γ ray of 23.87 keV.", "The hyperfine field rests on the calculated magnetic order, leaves out its orbital and dipolar parts, and isn't given as a value. At Sb in Pd₂MnSb it was 15% too large (Phys. Rev. C 13, OSTI 7362589).", "The isomer shift is against CaSnO₃ or SnO₂, from the density at the nucleus by a straight line that is fitted to the measured shifts of 27 sites. How well it ranks similar crystals hasn't been tested.", "The values leave out spin–orbit coupling.", "The remaining notes are on the crystal's structure and ground state.", "r²SCAN can give a metal moments that are too large, or that the real one lacks, and can choose the wrong order.", "r²SCAN's large moments on Mn made several metals' volumes over 5% too large in our tests."], "structure": {"cell": {"a": 6.38}, "sites": [["Mn", "8c", 0.25, 0.25, 0.25], ["Ti", "4a", 0, 0, 0], ["Sn", "4b", 0.5, 0.5, 0.5]], "relaxed_in": "r²SCAN", "starting_structure": "a calculated one from the Alexandria database"}, "values": {"sites": {"Sn": {"isomer_shift_mm_per_s": 1.34, "quadrupole_splitting_mm_per_s": 0, "contact_hyperfine_field_T": null}}}, "ground_state": {"method": "r²SCAN", "program": "dft", "energy_above_hull_meV_per_atom": 0, "magnetic_order": "ferrimagnetic"}, "notes_on_the_results": {"notes": ["At Sn the calculation gives a contact hyperfine field of +5.0 T, counted as positive along the crystal's net spin moment.", "By Löwdin's projections, Sn's valence shell holds 1.41 s and 3.57 p electrons. These counts move charge from anions to cations, so they compare only between sites with like neighbours, and to about 0.03 electron. In a few test crystals an s electron was worth about +3.6 mm/s of shift, and a p electron −0.4."]}, "run_times": {"this_property": ["r²SCAN single point with electric field gradients (4 atoms, 25×25×25 k-mesh, spin-polarised): 25 s on 16 vCPUs (AMD EPYC).", "r²SCAN single point with electric field gradients (4 atoms, 18×18×18 k-mesh, spin-polarised): 38 s on 4 vCPUs (AMD EPYC).", "r²SCAN single point (4 atoms, 15×15×15 k-mesh, spin-polarised): 36 s on 4 vCPUs (AMD EPYC).", "Together these used 12 vCPU-minutes."]}}